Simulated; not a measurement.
{"formula": "Hf4N3S", "space_group": "P6_3/mmc", "property": "Bader charges", "method": {"name": "r²SCAN, with Bader's analysis of the density", "program": "our DFT code", "known_error": "In our tests on over 100 crystals, our DFT code's and VASP's mean charges of an element differed by 0.01 e in the median, and by about 0.3 e at most, in perchlorates, where our DFT code's match a calculation with all the electrons."}, "notes": ["Sites are numbered by element in the order of the structure's list, and are given only where an element's atoms differ by 0.05 e or more.", "A Bader charge is not an oxidation state: in a salt it's usually smaller, and in an alloy it also counts how the atoms share the space.", "Our own script averages the atoms' charges, and gives any maximum of the density on a bond between two like atoms of a non-metal or metalloid to those atoms.", "Electrons between the atoms, as in an electride, count as an atom's unless the density has a maximum there.", "The values leave out spin–orbit coupling."], "values": {"mean_charges_e": {"Hf": 1.89, "N": -2.02, "S": -1.51}, "charges_of_unlike_sites_e": {"Hf1": 1.73, "Hf2": 2.05}, "mean_basin_volumes_Å3": {"Hf": 11.8, "N": 12.2, "S": 19.3}}, "structure": {"cell": {"a": 3.256, "c": 22.465}, "sites": [["Hf", "4e", 0, 0, 0.1696], ["Hf", "4f", "1/3", "2/3", 0.0594], ["N", "2a", 0, 0, 0], ["N", "4f", "1/3", "2/3", 0.6128], ["S", "2c", "1/3", "2/3", 0.25]], "relaxed_in": "r²SCAN", "starting_structure": "a calculated one from the Open Quantum Materials Database"}, "ground_state": {"method": "r²SCAN", "program": "our DFT code", "energy_above_hull_meV_per_atom": 104, "magnetic_order": "none"}, "run_times": {"this_property": ["Our DFT code, r²SCAN single point with Bader charges (16 atoms, 675 k-points): 66 s on 4 vCPUs (Intel Xeon)."]}}